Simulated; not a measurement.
{"compound": "Os(cod)(C6H4F2)", "formula": "C14H16F2Os", "g_per_mol": 412.5, "ligands_with_charges_guessed_from_their_bond_lengths": {"cod": "C1CC=CCCC=C1, bound by 4 C in the start", "C6H4F2": "Fc1ccc(F)cc1, bound by 6 C in the start"}, "crystal": "This packing is hypothetical. The start is the measured structure of Ru(cod)(C6H4F2) (at 103 K, Renfrew et al., 2009, doi:10.1021/om900345n; COD 4069668), with its Ru replaced by Os. A real crystal of the compound, if there is one, may pack or join in another way, which would probably make it less volatile. As it's used here, it's in P2_12_12_1 and is made of molecules, with 4 C14H16F2Os in a primitive cell.", "method": "Plane-wave PAW DFT in VASP 6.6.1, at 520 eV, without spin–orbit coupling. rev-vdW-DF2 relaxed the crystal, with its cell and in its starting symmetry unless a mode at Γ proved clearly unstable, and the free molecule. r²SCAN-D4, r²SCAN+rVV10 and, in all but the dearest crystals, PBE0-D4 are single points on those structures. The compound is taken to stay this crystal and to evaporate whole: melting, other crystal forms, the loss of a ligand and decomposition weren't calculated, so a value doesn't show that it can be sublimed. Each molecule is in a cube that keeps it over 9 Å from its images, with a dipole correction. The crystal's k-mesh is 3×2×1 for its energies, in a primitive cell of 6.3×7.7×24.0 Å, and repeats over at least 10.5 Å for its relaxation. PBE0's exact exchange is cut off at 7 Å in both phases. No larger or smaller molecule was tried in the vapour. Its vibrations weren't calculated, so it has no vapour pressure, and the crystal's stability is untested.", "known_errors": ["In a check against measurements, rev-vdW-DF2 met our marks for enthalpies and temperatures, but missed our mark for changes between like compounds. They're mostly halides, carbonyls, cyclopentadienyls and β-diketonates, with no amide or alkoxide. Some vibrations, single points and gases' shapes were redone after its first scores.", "On 69 measured crystals the enthalpy's mean error was 13% in rev-vdW-DF2, 13% in r²SCAN-D4, 19% in r²SCAN+rVV10 and 11% in PBE0-D4, with biases of +8%, +3%, +17% and +3%. Part of that is the measurements', as two of one compound differ by 13% on average, in the 39 that have several. In rev-vdW-DF2 the change between 92 like pairs was off by 14 kJ/mol (81% of its mean size), with the right sign in 40 of the 53 changes of 10 kJ/mol or more.", "On 29, the kelvins at which a measured pressure is reached were off by 8%, 12%, 8% and 12%, in that order of methods, and the pressures by a mean 1.0, 1.6, 1.0 and 1.7 powers of ten. For the 16 metal-organics, hypothetical packings included, log10 of the calculated pressure over the measured one averaged +1.2, +1.9, +0.1 and +2.4, and 9 M(acac)3's entropies of sublimation were 12 to 20% too high, which r²SCAN+rVV10's high enthalpies offset.", "Hypothetical packings were off by 24% in 25 enthalpies and 15% in 6 temperatures, in rev-vdW-DF2. The worst temperature, ZrBr4's, was off by -44%.", "A second DFT program, our DFT code, repeated 44 early crystals' static energies on the same structures. It differed by a mean 1.5% in r²SCAN+rVV10, but was always lower in rev-vdW-DF2: by 4 to 7% for compounds with carbon, and by up to 18% for halides.", "In small crystals, 680 eV (six tested) or finer grids (five) moved the static energies by 0.6% at most. Another 3 Å on the least vacuum and the mesh's least repeat (eleven) moved them by up to 0.3%, or 2% in SbI3. A larger cell for the vibrations moved six crystals' entropies by up to 1.6%, and their lowest optical modes by up to 7%, but in 39 whose first cell had forces of over 0.04 eV/Å it moved the entropy by up to 6%, and in 17 of those a low mode by 10 to 58%. ", "For a random 30 early molecules of over 35 atoms, a longer search of the gas's shapes, from another seed, gained at most 0.6 kJ/mol (0.3% of the static energy). "], "spin": {"net_unpaired_electrons": "0", "about": "No other spin of the crystal's own molecule was calculated."}, "sublimation": [{"change": "Os(cod)(C6H4F2), crystal → Os(cod)(C6H4F2), gas", "static_energy_kJ_per_mol": {"rev-vdW-DF2": 106.3, "r²SCAN-D4": 97.2, "r²SCAN+rVV10": 115.0, "PBE0-D4": 93.2, "range": "21.8 kJ/mol, 21% of their mean size"}, "enthalpy_at_298_K_kJ_per_mol_guessed_as_2RT_less": {"rev-vdW-DF2": 101.3, "r²SCAN-D4": 92.3, "r²SCAN+rVV10": 110.1, "PBE0-D4": 88.2, "range": "21.9 kJ/mol, 22% of their mean size"}}], "parts_of_the_first_static_energy_kJ_per_mol": {"parting_the_rigid_molecules_in_rev-vdW-DF2": 107.6, "their_relaxing_in_the_gas_in_rev-vdW-DF2": -1.3, "the_D4_term_of_r²SCAN-D4": 62.4, "the_D4_term_of_PBE0-D4": 101.6}, "in_rev-vdW-DF2": {"mean_bonds_Å": {"relaxed_crystal": {"Os–C": 2.214}, "gas": {"Os–C": 2.211}}, "crystal": {"density_g_per_cm3": 2.359, "short_contacts_between_molecules_Å": {"C···H": 2.59, "F···H": 2.36, "H···H": 2.11}, "space_group": "P2_12_12_1", "hall_symbol": "P 2ac 2ab", "cell_Å_and_degrees": [6.334, 7.655, 23.953, 90.0, 90.0, 90.0], "fractional_sites": "Os 0.7962 0.6411 0.1405; F 0.7005 0.6202 0.2757; F 0.1056 0.9758 0.1073; C 0.8559 0.3301 0.0562; C 0.4451 0.3653 0.1246; C 0.8551 0.4963 0.0201; C 0.4158 0.4844 0.0735; C 0.8553 0.3729 0.1186; C 0.6622 0.3862 0.1507; C 0.7635 0.6522 0.0511; C 0.5569 0.6463 0.0767; C 0.0008 0.6494 0.2164; C 0.6823 0.8368 0.2040; C 0.1100 0.7418 0.1726; C 0.7899 0.9262 0.1590; C 0.7985 0.7081 0.2330; C 0.0041 0.8848 0.1482; H 0.7195 0.2456 0.0459; H 0.9972 0.2514 0.0467; H 0.3267 0.4003 0.1565; H 0.4123 0.2266 0.1140; H 0.7683 0.4752 0.9805; H 0.0184 0.5292 0.0080; H 0.4473 0.4128 0.0344; H 0.2497 0.5265 0.0712; H 0.9923 0.3211 0.1413; H 0.6709 0.3399 0.1943; H 0.8141 0.7792 0.0342; H 0.4700 0.7707 0.0772; H 0.0745 0.5399 0.2381; H 0.5251 0.8760 0.2177; H 0.2727 0.7104 0.1612; H 0.7128 0.0306 0.1356"}, "gas": {"Os(cod)(C6H4F2)": {"search": "The learned potential OrbMol-v2 relaxed 16 shaken starts, with any groups turned, and no other isomer tried. DFT relaxed the shape that it has in the crystal's start, and the potential's lowest. The first ended lower, by 5.2 kJ/mol. One ring was then turned halfway to its next atom and it was relaxed again, which gained under 0.3 kJ/mol, if anything.", "ligand_atoms_at_bonding_distance": "Os has 10 C", "dipole_D": 1.21, "structure_Å": "Os 0.050 0.003 -0.001; F 2.058 -2.356 1.183; F 1.738 2.575 -1.239; C -2.700 -0.344 -1.469; C -2.287 -1.446 1.402; C -2.478 1.171 -1.332; C -2.677 0.034 1.549; C -1.453 -1.124 -1.048; C -1.275 -1.654 0.287; C -1.465 1.496 -0.246; C -1.541 0.952 1.092; C 1.815 -1.084 -0.815; C 1.795 0.004 1.420; C 1.741 0.200 -1.472; C 1.702 1.287 0.763; C 1.947 -1.130 0.593; C 1.785 1.345 -0.648; H -3.567 -0.674 -0.874; H -2.945 -0.591 -2.515; H -1.821 -1.791 2.341; H -3.179 -2.087 1.249; H -3.434 1.705 -1.151; H -2.082 1.566 -2.283; H -3.593 0.260 0.980; H -2.919 0.253 2.601; H -1.007 -1.720 -1.856; H -0.734 -2.609 0.362; H -1.039 2.507 -0.336; H -1.143 1.596 1.888; H 1.821 -2.014 -1.387; H 1.845 -0.085 2.506; H 1.748 0.292 -2.559; H 1.618 2.212 1.336"}}}, "run_times": ["r²SCAN single point on a molecule, to choose its spin, in VASP (33 atoms): 74 s on 16 vCPUs (AMD EPYC).", "rev-vdW-DF2 relaxation of a crystal and its cell in VASP (132 atoms): 1,095 s on 16 vCPUs (Intel Xeon).", "single points on a crystal, up to r²SCAN+rVV10, in VASP (132 atoms): 458 s on 16 vCPUs (Intel Xeon).", "single points on a crystal, up to PBE0, in VASP (132 atoms): 3,166 s on 16 vCPUs (Intel Xeon).", "rev-vdW-DF2 single point on a molecule in its crystal's shape, in VASP (33 atoms): 81 s on 16 vCPUs (Intel Xeon).", "a search of a molecule's shapes, with the learned potential OrbMol-v2 (33 atoms): 100 s on 8 vCPUs (AMD EPYC).", "rev-vdW-DF2 relaxation of a molecule in VASP, 3 runs (33 atoms): 648 to 1,753 s each on 16 vCPUs (AMD EPYC).", "single points on a molecule, up to r²SCAN+rVV10, in VASP (33 atoms): 305 s on 16 vCPUs (AMD EPYC).", "single points on a molecule, up to PBE0, in VASP (33 atoms): 131 s on 16 vCPUs (AMD EPYC)."]}